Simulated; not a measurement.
{"formula": "LiNb4O6", "space_group": "Pmmm", "property": "electric field gradients and quadrupole couplings", "method": {"name": "r²SCAN", "program": "dft", "known_error": "In our tests on 74 crystals, 83 quadrupole couplings of various elements lay typically 10% from the measured ones, and within 25% four times in five, though small ones can be far off."}, "notes": ["The gradients are for atoms at rest. Vzz is the tensor's principal value of largest size. A coupling is the size of eQVzz/h, for the isotope's tabulated quadrupole moment Q (Stone, IAEA, INDC(NDS)-0833, 2021). A site's number counts its element's sites in the structure's order."], "caution": "Some of these results are doubtful; see the notes after them.", "structure": {"cell": {"a": 4.115, "b": 4.156, "c": 8.244}, "sites": [["Li", "1a", 0, 0, 0], ["Nb", "1c", 0, 0, 0.5], ["Nb", "1h", 0.5, 0.5, 0.5], ["Nb", "2r", 0, 0.5, 0.2436], ["O", "1d", 0.5, 0, 0.5], ["O", "1e", 0, 0.5, 0], ["O", "2q", 0, 0, 0.2416], ["O", "2t", 0.5, 0.5, 0.2478]], "relaxed_in": "r²SCAN", "starting_structure": "a guess, made by putting other elements into another crystal's structure, and relaxing or resizing it with learned potentials"}, "values": {"sites": {"Li": {"Vzz_1e21_V_per_m2": 0.29, "asymmetry": 0.04, "isotope": "7Li", "quadrupole_coupling_size_MHz": 0.281, "highest_NQR_line_MHz": 0.14}, "Nb1": {"Vzz_1e21_V_per_m2": -10.9, "asymmetry": 0.17, "Vzz_axis": "along b", "isotope": "93Nb", "quadrupole_coupling_size_MHz": 84.1, "highest_NQR_line_MHz": 14.0}, "Nb2": {"Vzz_1e21_V_per_m2": 9.04, "asymmetry": 0.68, "Vzz_axis": "along b (towards a neighbouring O)", "isotope": "93Nb", "quadrupole_coupling_size_MHz": 69.9, "highest_NQR_line_MHz": 11.2}, "Nb3": {"Vzz_1e21_V_per_m2": -9.12, "asymmetry": 0.38, "Vzz_axis": "along c (towards a neighbouring O)", "isotope": "93Nb", "quadrupole_coupling_size_MHz": 70.5, "highest_NQR_line_MHz": 11.6}, "O1": {"Vzz_1e21_V_per_m2": -1.83, "asymmetry": 0.17, "isotope": "17O", "quadrupole_coupling_size_MHz": 1.14, "highest_NQR_line_MHz": 0.339}, "O2": {"Vzz_1e21_V_per_m2": 2.96, "asymmetry": 0.99, "isotope": "17O", "quadrupole_coupling_size_MHz": 1.83, "highest_NQR_line_MHz": 0.485}, "O3": {"Vzz_1e21_V_per_m2": -2.16, "asymmetry": 0.19, "isotope": "17O", "quadrupole_coupling_size_MHz": 1.34, "highest_NQR_line_MHz": 0.398}, "O4": {"Vzz_1e21_V_per_m2": 1.01, "asymmetry": 0.26, "isotope": "17O", "quadrupole_coupling_size_MHz": 0.623, "highest_NQR_line_MHz": 0.184}}}, "ground_state": {"method": "r²SCAN", "program": "dft", "energy_above_hull_meV_per_atom": 101, "magnetic_order": "none"}, "notes_on_the_results": {"notes": ["By Löwdin's projections, Nb1's d orbitals hold 3.90 electrons, and dxy + dx²−y² − (dxz + dyz)/2 − dz² is −0.93, with z along the axis of Vzz; Nb2's d orbitals hold 3.89 electrons, and dxy + dx²−y² − (dxz + dyz)/2 − dz² is +0.54, with z along the axis of Vzz; Nb3's d orbitals hold 3.42 electrons, and dxy + dx²−y² − (dxz + dyz)/2 − dz² is −0.49, with z along the axis of Vzz. These counts move charge from anions to cations, so they compare only between sites with like neighbours, and to about 0.03 electron. A positive imbalance makes Vzz more positive, but uneven p orbitals, which aren't counted, often outweigh it.", "At Li, O1, O2, O3 and O4, a coarser mesh of k-points may change the gradient by up to a quarter, or by 0.04 × 10²¹ V/m² where it is small.", "Where the asymmetry is near 1, Vzz's sign and axis say little.", "The remaining notes are on the crystal's structure and ground state.", "The crystal's relaxation began in space group Pmm2 with 11 atoms in the primitive cell, and ended within 0.03 Å of the higher symmetry of space group Pmmm."]}, "run_times": {"this_property": ["r²SCAN single point with electric field gradients (11 atoms, 1,280 k-points): 13 s on 16 vCPUs (AMD EPYC).", "r²SCAN single point with electric field gradients (11 atoms, 600 k-points): 25 s on 4 vCPUs (AMD EPYC).", "r²SCAN single point (11 atoms, 600 k-points): 40 s on 4 vCPUs (AMD EPYC).", "Together these used 7.8 vCPU-minutes."]}}